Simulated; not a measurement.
{"formula": "BaSrPd2Ga2", "space_group": "P-3m1", "property": "orbital make-up of the electronic states", "method": {"name": "r²SCAN, with Löwdin's projections of the states", "program": "our DFT code", "known_error": "In our tests on 61 crystals, our DFT code and VASP agreed within 0.05 eV on a centre and 1 point on a share nine times in ten, but another choice of orbitals often changes a share by 10 to 60% of itself, and typically moves a centre by 0.1 eV, or by 0.3 for an early metal's d and 0.7 for a metal's p."}, "notes": ["Our DFT code projects the states on free atoms' orbitals, made orthogonal by Löwdin's method, and our own script averages over energy, so counts and shares are approximate.", "A shell's centre is the mean energy of the middle 80% of its filled states, over all its element's atoms, and its marks are the means around their 10% and 90% points. Its count includes its share of the bonds, so a formally empty shell has one too.", "Energies are from the Fermi level, and states are counted down to −12 eV, or −17 for Ba 5p, Ga 4s and Ga 4p. A shell may have gaps between its marks, so its centre is a mean and needn't be a level. Weight in a distant band can pull a mark far out, and the centre too.", "Densities of states are of both spins, and are converged to about 5%, except beside narrow peaks and in dips. Those at the Fermi level are averaged over about 0.1 eV, so beside a steep edge they take in its tail.", "The rest of the states lies in shells that aren't named, such as most elements' outer s, or in no orbital, as between the atoms. Most metals' empty p shells aren't projected on, so their neighbours' counts and shares take in part of that weight.", "The empty d shells of Ba and Sr are projected on for the shares, and not for the counts.", "The d shells of Ba and Sr are wide enough to take in part of the neighbours' states, so their weight at the Fermi level can be too high.", "These states are calculated without spin–orbit coupling, which would split Ba 5p."], "structure": {"cell": {"a": 4.385, "c": 9.301}, "sites": [["Ba", "1a", 0, 0, 0], ["Sr", "1b", 0, 0, 0.5], ["Pd", "2d", "1/3", "2/3", 0.2631], ["Ga", "2d", "1/3", "2/3", 0.7374]], "relaxed_in": "r²SCAN", "starting_structure": "a calculated one from the Alexandria database"}, "values": {"filled_shells": {"Ba 5p": {"electrons_per_atom": 5.9, "centre_eV": -13.85, "lower_mark_eV": -14.1, "upper_mark_eV": -13.5}, "Pd 4d": {"electrons_per_atom": 9.4, "centre_eV": -3.16, "lower_mark_eV": -3.9, "upper_mark_eV": -2.4}, "Ga 4s": {"electrons_per_atom": 1.5, "centre_eV": -6.27, "lower_mark_eV": -7.3, "upper_mark_eV": -1.7}, "Ga 4p": {"electrons_per_atom": 2.4, "centre_eV": -2.1, "lower_mark_eV": -4.1, "upper_mark_eV": -0.2}}, "states_at_the_fermi_level_per_eV_per_atom": 0.64, "mean_states_per_eV_per_atom_in_ranges_from_the_fermi_level": {"−1.5 to 0 eV": 0.42, "−0.3 to 0 eV": 0.53, "0 to 0.3 eV": 0.87, "0 to 1.5 eV": 0.71}, "shares_at_the_fermi_level_percent": {"Ga 4p": 48, "Ba 5d": 18, "Sr 4d": 12, "Pd 4d": 11, "Ga 4s": 3, "the rest": 9}, "states_at_the_fermi_level_per_eV_per_atom_of_its_element": {"Ba 5d": 0.68, "Sr 4d": 0.46, "Pd 4d": 0.21, "Ga 4s": 0.05, "Ga 4p": 0.92}}, "ground_state": {"method": "r²SCAN", "program": "our DFT code", "energy_above_hull_meV_per_atom": 55, "magnetic_order": "none"}, "notes_on_the_results": {"notes": ["Within 1.5 eV of the Fermi level the density of states, per eV and atom and averaged over about 0.1 eV, is highest (1.04) at +0.30 eV. It stays above half of that from −0.58 to +0.78 eV. Within 1.5 eV of the Fermi level it is lowest (0.23) at −0.80 eV."]}, "run_times": {"this_property": ["Our DFT code, r²SCAN single point with density of states, 2 runs (6 atoms, 324 k-points, 2,023-point k-mesh for the density of states): 14 to 15 s each on 16 vCPUs (AMD EPYC).", "Of these, the runs added for the analysis of the shells (methods run: r²SCAN) used 3.7 vCPU-minutes.", "Of these, the runs added for the analysis of the Fermi level (methods run: r²SCAN) used 4.0 vCPU-minutes.", "A calculation may also rest on runs that weren't added for it."]}}